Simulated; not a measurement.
{"formula": "Ba8Au4Zn", "space_group": "C2/m", "property": "electric field gradients and quadrupole couplings", "method": {"name": "r²SCAN", "program": "dft", "known_error": "In our tests on 74 crystals, 83 quadrupole couplings of various elements lay typically 10% from the measured ones, and within 25% four times in five, though small ones can be far off."}, "notes": ["The gradients are for atoms at rest. Vzz is the tensor's principal value of largest size. A coupling is the size of eQVzz/h, for the isotope's tabulated quadrupole moment Q (Stone, IAEA, INDC(NDS)-0833, 2021). A site's number counts its element's sites in the structure's order. The gradients are calculated with harder PAW data than usual, which can change the gradients at elements other than Au by about a tenth.", "Spin–orbit coupling is left out, which can move the gradients at and beside Au. In our tests it moved some heavy elements' by next to nothing, and Bi's in Bi₂Se₃ by over half."], "caution": "Some of these results are doubtful; see the notes after them.", "structure": {"cell": {"a": 20.508, "b": 4.717, "c": 15.058, "beta": 131.01}, "sites": [["Ba", "4i", 0.0407, 0, 0.692], ["Ba", "4i", 0.3259, 0, 0.4018], ["Ba", "4i", 0.3305, 0, 0.9647], ["Ba", "4i", 0.3986, 0, 0.7557], ["Au", "4i", 0.1866, 0, 0.4549], ["Au", "4i", 0.3182, 0, 0.1739], ["Zn", "2a", 0, 0, 0]], "relaxed_in": "r²SCAN", "starting_structure": "a calculated one from the Alexandria database"}, "values": {"sites": {"Ba1": {"Vzz_1e21_V_per_m2": 4.82, "asymmetry": 0.28, "isotope": "137Ba", "quadrupole_coupling_size_MHz": 27.5, "highest_NQR_line_MHz": 13.9}, "Ba2": {"Vzz_1e21_V_per_m2": -9.29, "asymmetry": 0.89, "isotope": "137Ba", "quadrupole_coupling_size_MHz": 53.0, "highest_NQR_line_MHz": 29.8}, "Ba3": {"Vzz_1e21_V_per_m2": -2.32, "asymmetry": 0.86, "isotope": "137Ba", "quadrupole_coupling_size_MHz": 13.2, "highest_NQR_line_MHz": 7.4}, "Ba4": {"Vzz_1e21_V_per_m2": 12.2, "asymmetry": 0.3, "isotope": "137Ba", "quadrupole_coupling_size_MHz": 69.8, "highest_NQR_line_MHz": 35.4}, "Zn": {"Vzz_1e21_V_per_m2": -2.25, "asymmetry": 0.99, "isotope": "67Zn", "quadrupole_coupling_size_MHz": 6.63, "highest_NQR_line_MHz": 1.76}}}, "ground_state": {"method": "r²SCAN", "program": "dft", "energy_above_hull_meV_per_atom": 60, "magnetic_order": "none"}, "notes_on_the_results": {"notes": ["By Löwdin's projections, Au1's d orbitals hold 9.72 electrons, and dxy + dx²−y² − (dxz + dyz)/2 − dz² is +0.01, with z along the axis of Vzz; Au2's d orbitals hold 9.70 electrons, and dxy + dx²−y² − (dxz + dyz)/2 − dz² is −0.01, with z along the axis of Vzz. These counts move charge from anions to cations, so they compare only between sites with like neighbours, and to about 0.03 electron. A positive imbalance makes Vzz more positive, but uneven p orbitals, which aren't counted, often outweigh it.", "At Ba1, Ba2, Ba3, Ba4 and Zn, a coarser mesh of k-points may change the gradient by up to a quarter, or by 0.04 × 10²¹ V/m² where it is small.", "Where the asymmetry is near 1, Vzz's sign and axis say little."]}, "run_times": {"this_property": ["r²SCAN single point with electric field gradients, 2 runs (13 atoms, 800 eV cutoff): 72 s (192 k-points) and 1.7 min (375 k-points) on 16 vCPUs (AMD EPYC).", "r²SCAN single point (13 atoms, 192 k-points): 30 s on 16 vCPUs (AMD EPYC).", "Together these used 55 vCPU-minutes."]}}